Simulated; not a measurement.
{"formula": "SnGe2Si", "space_group": "I-42d", "property": "lattice thermal conductivity", "of": {"temperature_K": 600}, "method": {"name": "the phonons' Boltzmann equation with three-phonon, four-phonon and isotope scattering, and wave-like tunnelling between branches, on forces from r²SCAN", "program": "The DFT code, phono3py 4.13 and FourPhonon 1.3, with our own scripts for the force constants", "known_error": "In our test of r²SCAN near 300 K on 44 crystals that are bonded in three dimensions, it lay typically 13% above single crystals' measured values and 50% above polycrystals', and one in ten was off by a factor of 2."}, "notes": ["Sn and Ge are ordered here on sites with like surroundings, over which a real sample may mix them at random. The conductivity is the ordered model's. Scattering by disorder is left out, so the disordered alloy's may be several times lower, above all where it mixes unlike masses.", "The conductivity is a mean over directions, for the perfect lattice as it is at 0 K, whether or not that survives to this temperature.", "The force constants were fitted to the forces in 140 randomly displaced supercells, with Born charges found by perturbation theory with r²SCAN.", "The strongest bonds set the cubic forces' share, which says little of a loosely held atom.", "The carriers' medians are weighted by the heat that each mode carries, and that of the free path needn't be the product of the other two. These medians follow whichever modes still carry the heat, so more scattering can raise them.", "Branches are counted from the lowest at each wavevector.", "The phonons' mesh has 1,210 wavevectors, and a listed mode's share of the heat is that of all its equivalent wavevectors together. The modes nearest Γ also stand for the longer waves that the mesh misses, so their shares, and those of the lowest frequencies, depend on the mesh. The four-phonon rates are sampled at random, so the lifetime and share of a mode that is scattered mostly that way can be far off.", "Tunnelling between branches is in the conductivity, and is left out of the shares of the heat and of the medians.", "The grains' walls are taken to scatter every phonon. The values by axis within one grain have the bulk crystal's tunnelling.", "Wavevectors q are in the reciprocal axes of the conventional cell.", "The values leave out spin–orbit coupling."], "structure": {"cell": {"a": 5.837, "c": 11.575}, "sites": [["Sn", "4a", 0, 0, 0], ["Ge", "8d", 0.2837, 0.25, 0.125], ["Si", "4b", 0, 0, 0.5]], "relaxed_in": "r²SCAN", "starting_structure": "a calculated one from the Alexandria database"}, "values": {"conductivity_W_per_m_K": 13, "conductivity_by_axis_W_per_m_K": {"a": 14, "b": 14, "c": 12}, "isotopically_pure_conductivity_W_per_m_K": 14, "conductivity_in_100_nm_grains_W_per_m_K": 5.6, "conductivity_by_axis_within_one_100_nm_grain_W_per_m_K": {"a": 6.1, "b": 6.1, "c": 4.8}, "frequency_below_which_heat_is_carried_in_100_nm_grains_cm-1": {"50%": 65, "90%": 163}, "percent_of_heat_by_the_lowest_three_branches_in_100_nm_grains": 55, "lattice_thermal_diffusivity_mm2_per_s": 8.2, "isochoric_heat_capacity_MJ_per_m3_K": 1.64, "heat_carriers": {"median_free_path_nm": 190, "median_speed_km_per_s": 2.5, "median_lifetime_ps": 61, "percent_of_heat_capacity_that_carries_half_the_heat": 0.78}, "frequency_below_which_heat_is_carried_cm-1": {"50%": 47, "90%": 109}, "percent_of_heat_by_frequency_cm-1": {"0 to 20": 12, "20 to 40": 34, "40 to 60": 24, "60 to 80": 12, "80 to 100": 6, "100 to 120": 2, "120 to 140": 3, "140 to 160": 1, "over 160": 5}, "percent_of_heat_by_branch": {"1": 31, "2": 23, "3": 24, "4": 3, "5": 4, "6": 4, "7 to 24": 11}, "modes_that_carry_the_most_heat": [{"branch": 3, "at": "q = (1/11, 0, 0)", "equivalent_wavevectors": 4, "frequency_cm-1": 25, "speed_km_per_s": 4.8, "lifetime_ps": 300, "percent_of_heat": 6.2}, {"branch": 1, "at": "q = (1/11, 0, 1/5)", "equivalent_wavevectors": 8, "frequency_cm-1": 20, "speed_km_per_s": 2.5, "lifetime_ps": 420, "percent_of_heat": 4.4}, {"branch": 3, "at": "q = (1/11, 0, 1/5)", "equivalent_wavevectors": 8, "frequency_cm-1": 40, "speed_km_per_s": 4.8, "lifetime_ps": 83, "percent_of_heat": 3.2}, {"branch": 3, "at": "q = (0, 0, 1/5)", "equivalent_wavevectors": 2, "frequency_cm-1": 27, "speed_km_per_s": 4.7, "lifetime_ps": 250, "percent_of_heat": 2.9}, {"branch": 1, "at": "q = (1/11, 1/11, 0)", "equivalent_wavevectors": 4, "frequency_cm-1": 19, "speed_km_per_s": 2.5, "lifetime_ps": 500, "percent_of_heat": 2.6}, {"branch": 1, "at": "q = (2/11, 1/11, 1/5)", "equivalent_wavevectors": 16, "frequency_cm-1": 35, "speed_km_per_s": 2.6, "lifetime_ps": 120, "percent_of_heat": 2.2}, {"branch": 3, "at": "q = (1/11, 1/11, 1/5)", "equivalent_wavevectors": 8, "frequency_cm-1": 50, "speed_km_per_s": 5.0, "lifetime_ps": 54, "percent_of_heat": 2.0}, {"branch": 2, "at": "q = (1/11, 0, 1/5)", "equivalent_wavevectors": 8, "frequency_cm-1": 26, "speed_km_per_s": 3.2, "lifetime_ps": 100, "percent_of_heat": 1.8}], "heat_capacity_weighted_anharmonic_linewidth_percent_of_frequency": 0.67, "cubic_forces_at_classical_thermal_displacements_percent_of_harmonic": 21, "four_phonon_percent_of_heat_carrying_phonons_scattering": 18, "tunnelling_percent_of_conductivity": 1}, "ground_state": {"method": "r²SCAN", "program": "dft", "energy_above_hull_meV_per_atom": 38, "magnetic_order": "none"}, "notes_on_the_results": {"notes": ["The conductivity would be 24% higher without four-phonon scattering, and 1% lower in the relaxation-time approximation.", "Our own correction for the longest sound waves, which phono3py's mesh samples poorly, gives 13% of the conductivity.", "By the fitted force constants, the lowest optical mode at Γ is 71 cm⁻¹, moving the atoms mostly perpendicular to c, with 55% of its kinetic energy on Sn and 42% on Ge; and the lowest mode of the waves that double the cell, at q = (1/2, 1/2, 0), is 57 cm⁻¹, moving the atoms mostly perpendicular to c, with 52% of its kinetic energy on Sn and 44% on Ge.", "A separate calculation of its harmonic spectrum, by frozen waves, found no imaginary mode at its own wavevectors.", "The remaining notes are on the crystal's structure and ground state.", "At its size, the gap in r²SCAN is typically 20 to 40% too narrow, by our tests, and can be under half the real one."]}, "run_times": {"this_property": ["Drawing of randomly displaced supercells: 2 s on 4 vCPUs (AMD EPYC).", "r²SCAN single point, 76 runs: from 8 s (32 atoms, 12 k-points) to 34 s (40 atoms, 9 k-points) on 16 vCPUs (AMD EPYC), summing to 16 min.", "r²SCAN single point, 68 runs: from 14 s (24 atoms, 9 k-points) to 28 s (24 atoms, 18 k-points) on 4 vCPUs (AMD EPYC), summing to 25 min.", "r²SCAN DFPT permittivity and Born charges with their ground state (8 atoms, 200 k-points, 2,025-point k-mesh for the density and further k-points of its own for the field's response): 62 s on 16 vCPUs (AMD EPYC).", "phono3py and FourPhonon, phonon Boltzmann transport with three-phonon scattering and randomly sampled four-phonon processes, after a fit of force constants to given forces (8 atoms, 1,210 three-phonon q-points): 3.2 min on 16 vCPUs (AMD EPYC).", "Together these used 7.1 vCPU-hours."]}}